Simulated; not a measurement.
{"formula": "AgCd2AlTe4", "space_group": "I-42m", "property": "point defect", "of": {"defect": "Ag on Cd's site"}, "method": {"name": "r²SCAN+rVV10 supercell at one k-point, searched from several starting structures in PBEsol, corrected for its size, and set against HSE06's band edges", "program": "VASP 6.6.1, with our DFT code for the band edges and the permittivity, and pydefect 0.10.1 for the correction", "known_error": "This sort of defect wasn't checked systematically, but donors' levels deeper than 0.1 eV were 0.4 eV from measured ones on average, and anion vacancies' 0.6 eV; formation energies were 0.5 eV off for Schottky and Frenkel pairs, nearly all in halides, and a like calculation of neutral oxygen vacancies was 0.8 eV off."}, "notes": ["Charges from +3 to −3 were calculated, in a supercell of 48 atoms whose images lie 11.9 Å apart. There, at one mean-value k-point, away from Γ, VASP relaxed 17 defect structures with PBEsol, and then, with r²SCAN+rVV10, the best at each charge that the defect held. A relaxation stops, often at its first step in the second functional, once it is predicted to gain under 4 meV more in the first or 8 meV in the second, and that gain is counted. One that runs out of steps may have up to 50 meV left. The size correction (after Kumagai and Oba) uses a static permittivity of 9.9 to 10.2 by axis.", "Where Ag has a partly filled d or f shell, its levels are less sure, since r²SCAN misplaces such a shell.", "The remaining notes are on the crystal's structure and ground state.", "r²SCAN+rVV10 puts Cu's and Ag's filled d levels too high, so such a compound's gap is typically 0.6 to 1.1 eV too narrow, and can close.", "With spin–orbit coupling a gap in r²SCAN+rVV10 is usually too narrow, so it needn't be nearer the real one than the gap without."], "caution": "Some of these results are doubtful; see the notes after them.", "values": {"host_band_gap_eV": 1.82, "stable_charges": [0, -1], "transition_levels": [{"charges": "0/-1", "above_valence_band_eV": 0.15, "below_conduction_band_eV": 1.68, "kind": "probably a shallow acceptor"}], "formation_energy_with_fermi_level_at_valence_band_top_eV": {"0": 0.82, "-1": 0.96}, "formation_energy_with_fermi_level_in_mid_gap_eV": 0.05, "growth_for_these_energies": {"favours_the_defect": "most", "chemical_potentials_from_elements_at_0_K_eV": {"Ag": -0.12, "Cd": -1.03}, "in_equilibrium_with": ["elemental Te", "solid AgAlTe₂ from the Materials Project", "solid Ag₂Te from the Materials Project"]}, "opposite_growth": {"chemical_potentials_from_elements_at_0_K_eV": {"Ag": 0.0, "Cd": -0.7}, "in_equilibrium_with": ["elemental Ag", "solid CdTe from the Materials Project", "solid CdAl₂Te₄ from the Materials Project"], "adds_to_formation_energy_eV": 0.22}, "unpaired_electrons": {"0": 1, "-1": 0}}, "structure": {"cell": {"a": 6.43, "c": 12.526}, "sites": [["Ag", "2a", 0, 0, 0], ["Cd", "4d", 0, 0.5, 0.25], ["Al", "2b", 0, 0, 0.5], ["Te", "8i", 0.2391, 0.2391, 0.3825]], "relaxed_in": "r²SCAN+rVV10", "starting_structure": "a calculated one, made by putting other elements into a structure from the Materials Project or the Crystallography Open Database and relaxing it with the learned potential PET-OMat"}, "ground_state": {"method": "r²SCAN+rVV10", "program": "our DFT code", "energy_above_hull_meV_per_atom": 1, "magnetic_order": "none"}, "notes_on_the_results": {"notes": ["Aligned by the mean electrostatic potential, HSE06's valence-band top lies 0.27 eV below r²SCAN+rVV10's, and its conduction-band bottom 0.15 eV above r²SCAN+rVV10's, whose gap is 1.40 eV with the supercell's settings. These values leave out spin–orbit coupling, which narrows the ground state's gap by 0.20 eV. Unless it is said below, a deep level stays put while those edges move, so its depth changes by that edge's shift.", "At a charge of 0 the hole has a wide orbital made of the band's own states, so that hole's energy is counted from the valence-band top, and moves with it from r²SCAN to HSE06.", "At a charge of −1, it has 4 Te at 2.75 Å, where Cd had 4 Te at 2.82 Å. At a charge of 0, with one unpaired electron and 49% of the atoms' spin on five Te and one Ag, it has 4 Te at 2.75 Å, where Cd had 4 Te at 2.82 Å.", "With the Fermi level at the valence-band top, the formation energy is 2.07 eV at a charge of +3, 1.43 eV at +2 and 1.01 eV at +1. By these runs those charges are never stable, and in a larger cell the defect may not keep them.", "With the Fermi level less than 0.86 eV below the conduction-band bottom its energy is below zero, so it would form until it had pushed the Fermi level back.", "The level (0/−1) is probably shallow, since nearly all of its depth is the correction for the cell's size. Only the nearest neighbours are listed, so longer bonds may be left out."]}, "run_times": {"this_property": ["Our DFT code, r²SCAN single point, 2 runs (8 atoms): 5 s (32 k-points) and 8 s (147 k-points) on 4 vCPUs.", "Our DFT code, r²SCAN single point with band energies, 3 runs (8 atoms): from 6 s (32 k-points, bands at 3 k-points) to 9 s (75 k-points, bands at 4 k-points) on 4 vCPUs, summing to 24 s.", "Our DFT code, HSE06 single point with band energies (8 atoms, 75 k-points, bands at 1 k-point): 62 s on 16 vCPUs (AMD EPYC).", "Our DFT code, r²SCAN DFPT Γ-point phonons, permittivity and Born charges with their ground state (8 atoms, 5×5×5 k-mesh, further k-points of its own for the field's response): 63 s on 16 vCPUs (AMD EPYC).", "pydefect, finite-size charge corrections, 19 runs: 2 to 3 s each on 4 vCPUs, summing to 44 s.", "Its runs, timed or not, include those on the perfect crystal, and any on an element, but not those behind its hull of competing phases."]}}